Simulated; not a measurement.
{"series": "Scattering at the faces of Ru (hcp), with about 8 N atoms on each nm², laid at random and annealed", "what_changes": "the face", "about": "These values are gathered from the members' own records, and the series may have further members that aren't given here. A pair of members is compared in the methods that have both. The methods disagree on it if two put it in opposite orders, each by more than any stated margin, and it's otherwise too close to tell if one is within that margin. Signs are counted likewise. A percentage is null where the mean size is within the margin. Agreement between methods doesn't show that they're right.", "quantities": [{"quantity": "drift_lost", "methods_and_checks": ["Plane-wave PAW DFT in the DFT code gave the probabilities with which the face reflects each Bloch state at the Fermi level of a half-infinite crystal into each other one. Boltzmann's equation then gave what that costs a current along the face, with the crystal's own band velocities and one mean free path for all states. Nothing is fitted. Structures were relaxed in r²SCAN (with rVV10 under a sheet), in cells about 1 nm wide, but for steps and ordered layers. A learned potential first relaxed any defects and roughness, and annealed or melted any cover that was laid at random, which may have ordered. All methods share those structures. Faces and their endings were chosen by their geometry, and not by their energies. drift_lost is 0 for a face that keeps every electron's velocity along it, and 1 for a diffuse one, and it passes 1 where electrons are turned back. One minus it is the specularity that gives a thick film the same resistivity under Fuchs' boundary condition on this crystal's own Fermi surface. That isn't the one that the free-electron formula would fit, nor the share that keeps its wavevector. The added resistivity times the thickness is for one such face on a film that is much thicker than the mean free path, and doesn't depend on that path. Both are means over the current's directions in the face, unless one is named. A point defect's cross-section is the rise in drift_lost over the flat bare face's, times the area for each defect. The atoms are frozen. Left out are roughness on scales beyond the cell, any conduction by surface states or by a covering layer itself, collisions while an electron lingers at the face, and a thin film's own quantised bands. This method missed its lab check. The main method differed from 14 measured rises in resistivity of thin single-crystal films, of 6 elemental metals, by a factor of 1.8 on average (all too low), with a guessed roughness or cover and the other face diffuse. In the one magnet it was over fourfold too low. It differed from 12 measured effects of covering or roughening a face by a factor of 2.0 on average, and on differences between one metal's covers did hardly better than predicting none. Nearly all of those measurements are from one laboratory. No compound has a firm check. Earlier calculations of scattering at faces missed too. For adsorbates in eight small cells, a cutoff of 570 eV, a thicker slab and a denser self-consistent mesh each moved drift_lost by at most 1.5%, four times the summed k-points by at most 3% (but one bare face's by 7%), and a deeper and finer relaxation by at most 6%. Cells 1.5 times as wide moved it by at most 3% for four rough faces and by +13% for an oxidised one, and raised four lone adsorbates' cross-sections by 0 to 23%. A smearing of 0.2 eV can itself change a face's reflections. Quantum wave packets, in tight-binding models fitted to DFT, were run on wide unrelaxed films 4 to 10 nm thick, with a lifetime of 15 fs. Their rise over the bulk's resistivity was the following multiple of this model's for the same finite film: 1.07 to 1.4 for rough Cu(111) and Cu(100), 1.4 to 1.6 for rough Rh(111), 1.6 to 2.4 for rough Mo(100), 0.8 to 0.9 for flat Cu(111), 1.2 to 1.3 for flat Rh(111), and 1.6 to 1.9 for flat Mo(100). On flat Cu(100) they gave a rise of 2 to 4%, where this model gives under 0.5%."], "members": [{"member": "Ru(0001)", "r²SCAN": 0.794, "PBEsol": 0.801, "LAK": 0.784}, {"member": "Ru(10-10), ending in Ru that lies 0.78 Å above the next layer", "r²SCAN": 0.741, "PBEsol": 0.74, "LAK": 0.74}, {"member": "Ru(11-20)", "r²SCAN": 0.808, "PBEsol": 0.804, "LAK": 0.805}], "agreement": {"margin": 0.02, "all methods": {"on_each_member's_sign": {"agree": 3, "disagree": 0}, "on_each_pair's_order": {"agree": 2, "disagree": 0, "too_close_to_tell": 1}}, "PBEsol against r²SCAN": {"on_each_member's_sign": {"agree": 3, "disagree": 0}, "on_each_pair's_order": {"agree": 2, "disagree": 0, "too_close_to_tell": 1}, "mean_difference": 0.000667, "mean_absolute_difference_as_percent_of_the_mean_size": 0.5, "mean_absolute_difference_in_changes_between_members_as_percent_of_their_mean_size": 16.4}, "LAK against r²SCAN": {"on_each_member's_sign": {"agree": 3, "disagree": 0}, "on_each_pair's_order": {"agree": 2, "disagree": 0, "too_close_to_tell": 1}, "mean_difference": -0.00467, "mean_absolute_difference_as_percent_of_the_mean_size": 0.6, "mean_absolute_difference_in_changes_between_members_as_percent_of_their_mean_size": 13.4}}}, {"quantity": "one face's added resistivity times the film's thickness, in µΩ cm nm", "methods_and_checks": ["Plane-wave PAW DFT in the DFT code gave the probabilities with which the face reflects each Bloch state at the Fermi level of a half-infinite crystal into each other one. Boltzmann's equation then gave what that costs a current along the face, with the crystal's own band velocities and one mean free path for all states. Nothing is fitted. Structures were relaxed in r²SCAN (with rVV10 under a sheet), in cells about 1 nm wide, but for steps and ordered layers. A learned potential first relaxed any defects and roughness, and annealed or melted any cover that was laid at random, which may have ordered. All methods share those structures. Faces and their endings were chosen by their geometry, and not by their energies. drift_lost is 0 for a face that keeps every electron's velocity along it, and 1 for a diffuse one, and it passes 1 where electrons are turned back. One minus it is the specularity that gives a thick film the same resistivity under Fuchs' boundary condition on this crystal's own Fermi surface. That isn't the one that the free-electron formula would fit, nor the share that keeps its wavevector. The added resistivity times the thickness is for one such face on a film that is much thicker than the mean free path, and doesn't depend on that path. Both are means over the current's directions in the face, unless one is named. A point defect's cross-section is the rise in drift_lost over the flat bare face's, times the area for each defect. The atoms are frozen. Left out are roughness on scales beyond the cell, any conduction by surface states or by a covering layer itself, collisions while an electron lingers at the face, and a thin film's own quantised bands. This method missed its lab check. The main method differed from 14 measured rises in resistivity of thin single-crystal films, of 6 elemental metals, by a factor of 1.8 on average (all too low), with a guessed roughness or cover and the other face diffuse. In the one magnet it was over fourfold too low. It differed from 12 measured effects of covering or roughening a face by a factor of 2.0 on average, and on differences between one metal's covers did hardly better than predicting none. Nearly all of those measurements are from one laboratory. No compound has a firm check. Earlier calculations of scattering at faces missed too. For adsorbates in eight small cells, a cutoff of 570 eV, a thicker slab and a denser self-consistent mesh each moved drift_lost by at most 1.5%, four times the summed k-points by at most 3% (but one bare face's by 7%), and a deeper and finer relaxation by at most 6%. Cells 1.5 times as wide moved it by at most 3% for four rough faces and by +13% for an oxidised one, and raised four lone adsorbates' cross-sections by 0 to 23%. A smearing of 0.2 eV can itself change a face's reflections. Quantum wave packets, in tight-binding models fitted to DFT, were run on wide unrelaxed films 4 to 10 nm thick, with a lifetime of 15 fs. Their rise over the bulk's resistivity was the following multiple of this model's for the same finite film: 1.07 to 1.4 for rough Cu(111) and Cu(100), 1.4 to 1.6 for rough Rh(111), 1.6 to 2.4 for rough Mo(100), 0.8 to 0.9 for flat Cu(111), 1.2 to 1.3 for flat Rh(111), and 1.6 to 1.9 for flat Mo(100). On flat Cu(100) they gave a rise of 2 to 4%, where this model gives under 0.5%."], "members": [{"member": "Ru(0001)", "r²SCAN": 5.68, "PBEsol": 5.76, "LAK": 5.62}, {"member": "Ru(10-10), ending in Ru that lies 0.78 Å above the next layer", "r²SCAN": 5.01, "PBEsol": 5.02, "LAK": 5.0}, {"member": "Ru(11-20)", "r²SCAN": 6.22, "PBEsol": 6.22, "LAK": 6.18}], "agreement": {"margin": 0.3, "all methods": {"on_each_member's_sign": {"agree": 3, "disagree": 0}, "on_each_pair's_order": {"agree": 3, "disagree": 0}}, "PBEsol against r²SCAN": {"on_each_member's_sign": {"agree": 3, "disagree": 0}, "on_each_pair's_order": {"agree": 3, "disagree": 0}, "mean_difference": 0.03, "mean_absolute_difference_as_percent_of_the_mean_size": 0.5, "mean_absolute_difference_in_changes_between_members_as_percent_of_their_mean_size": 6.6}, "LAK against r²SCAN": {"on_each_member's_sign": {"agree": 3, "disagree": 0}, "on_each_pair's_order": {"agree": 3, "disagree": 0}, "mean_difference": -0.0367, "mean_absolute_difference_as_percent_of_the_mean_size": 0.7, "mean_absolute_difference_in_changes_between_members_as_percent_of_their_mean_size": 4.1}}}]}